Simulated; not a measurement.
{"formula": "NaAuS4O14", "space_group": "P2_1/c", "property": "effective masses", "method": {"name": "r²SCAN without spin–orbit coupling or phonons, as the bare bands' conductivity masses, averaged over each edge's carriers at 300 K", "program": "The DFT code and BoltzTraP2 26.3.1"}, "notes": ["A carrier's mass is the harmonic mean over directions.", "The distance to the next band is the least at one k-point, among the states within 0.1 eV of the edge.", "A density-of-states mass gives the effective density of states at 300 K, and can lie under the conductivity mass where a band isn't parabolic.", "Spin–orbit coupling on its heavy atoms can change the masses markedly.", "Values are capped at 50 mₑ. A heavier mass is only rough, and the interpolation's noise can make it far too light.", "Coordinates of k are in the reciprocal axes of the conventional cell.", "The remaining notes are on the crystal's structure and ground state.", "In our tests on compounds of Rh, Ir, Pd, Pt or Au with oxygen or a halogen, the gap in r²SCAN was typically 30 to 50% narrower than HSE06's, which may itself be too wide."], "caution": "Some of these results are doubtful; see the notes after them.", "values": {"electron_mass_mₑ": "over 50", "electron_masses_by_direction_mₑ": {"at 3° from [10−1]": "over 50", "along b": "over 50", "at 25° from the normal to the bc plane": "over 50"}, "electron_density_of_states_mass_mₑ": 25, "effective_density_of_conduction_states_at_300_K_per_cm3": 3.2e+21, "conduction_bottom_at": "zone-boundary point k = (0.5, 0, 0)", "distance_to_the_next_conduction_band_eV": 0.0, "hole_mass_mₑ": 11, "hole_masses_by_direction_mₑ": {"at 12° from a": 6.7, "along b": 13, "at 12° from the normal to the ab plane": 22}, "hole_density_of_states_mass_mₑ": 7.8, "effective_density_of_valence_states_at_300_K_per_cm3": 5.4e+20, "valence_top_at": "zone-boundary point k = (0.5, 0, 0)", "distance_to_the_next_valence_band_eV": 0.0}, "structure": {"cell": {"a": 5.423, "b": 12.017, "c": 9.883, "beta": 113.67}, "sites": [["Na", "2a", 0, 0, 0], ["Au", "2d", 0.5, 0, 0.5], ["S", "4e", 0.2857, 0.0357, 0.7403], ["S", "4e", 0.351, 0.2259, 0.5821], ["O", "4e", 0.0714, 0.0015, 0.7795], ["O", "4e", 0.1853, 0.1559, 0.6635], ["O", "4e", 0.1813, 0.1805, 0.0233], ["O", "4e", 0.2765, 0.538, 0.1128], ["O", "4e", 0.3229, 0.1497, 0.4529], ["O", "4e", 0.3784, 0.7387, 0.8148], ["O", "4e", 0.4493, 0.5481, 0.6482]], "relaxed_in": "r²SCAN", "starting_structure": "a measured one from the Crystallography Open Database"}, "ground_state": {"method": "r²SCAN", "program": "dft", "energy_above_hull_meV_per_atom": 0, "magnetic_order": "none"}, "notes_on_the_results": {"notes": ["Electrons, whose edge lies at the zone-boundary point k = (0.5, 0, 0): 110 mₑ at 3° from [10−1], 130 along b and 400 at 25° from the normal to the bc plane, with a harmonic mean of 160. Their density-of-states mass, with all bands and valleys, is 25.3 mₑ. At the edge's own wavevector, the next band lies 0.04 eV higher. Among the states within 0.1 eV of the edge, that vertical distance falls to zero.", "A check of the slopes at some points suggests that the interpolation makes the electrons about 9% too heavy."], "on_the_method": {"known_error": "We have no test on bands as narrow as its electrons' and holes', whose masses depend strongly on the functional, and whose real carriers often hop as small polarons."}}, "run_times": {"this_property": ["r²SCAN single point with band energies, 5 runs (40 atoms, 20 k-points): from 12 s (bands at 16 k-points) to 2.1 min (bands at 320 k-points) on 16 vCPUs (AMD EPYC), summing to 5.2 min.", "BoltzTraP2, band interpolation and Boltzmann transport (40 atoms, 10 bands, 140 irreducible k-points): 4 s on 4 vCPUs (Intel Xeon).", "Together these used 84 vCPU-minutes."]}}